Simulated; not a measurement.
{"formula": "Y3Mg3Ir2Zn", "space_group": "P-62m", "property": "Bader charges", "method": {"name": "r²SCAN, with Bader's analysis of the density", "program": "our DFT code", "known_error": "In our tests on over 100 crystals, our DFT code's and VASP's mean charges of an element differed by 0.01 e in the median, and by about 0.3 e at most, in perchlorates, where our DFT code's match a calculation with all the electrons."}, "notes": ["A Bader charge is not an oxidation state: in a salt it's usually smaller, and in an alloy it also counts how the atoms share the space.", "Our own script averages the atoms' charges, and gives any maximum of the density on a bond between two like atoms of a non-metal or metalloid to those atoms.", "Electrons between the atoms, as in an electride, count as an atom's unless the density has a maximum there.", "The values leave out spin–orbit coupling."], "values": {"mean_charges_e": {"Y": 1.6, "Mg": 1.39, "Ir": -3.04, "Zn": -2.88}, "mean_basin_volumes_Å3": {"Y": 16.4, "Mg": 7.5, "Ir": 38.9, "Zn": 39.2}}, "structure": {"cell": {"a": 7.344, "c": 4.041}, "sites": [["Y", "3f", 0.4205, 0, 0], ["Mg", "3g", 0.7508, 0, 0.5], ["Ir", "2d", "1/3", "2/3", 0.5], ["Zn", "1a", 0, 0, 0]], "relaxed_in": "r²SCAN", "starting_structure": "a calculated one from the Open Quantum Materials Database"}, "ground_state": {"method": "r²SCAN", "program": "our DFT code", "energy_above_hull_meV_per_atom": 26, "magnetic_order": "none"}, "run_times": {"this_property": ["Our DFT code, r²SCAN single point with Bader charges (9 atoms, 588 k-points): 31 s on 4 vCPUs (AMD EPYC)."]}}